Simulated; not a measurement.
{"material": "amorphous TaYO₄ on GaN", "family": "amorphous insulators on GaN and silicon carbide", "design": {"channel": "GaN", "host": "Y", "guest": "Ta", "share": 0.5, "nitrogen": 0}, "what": "one periodic stack of amorphous TaYO₄ and GaN(0001), with two interfaces", "formula": "Ga120Ta17Y17H18N120O77", "method": "Quenched from the melt with the learned potential PET-MAD, and partly relaxed in r²SCAN with the channel's inner planes held. The barriers use this stack's line-up, HSE06 edges for the channel, and dielectric-dependent PBE0 edges for the vibrating glass. The channel is two mirrored halves, whose backs are capped with hydrogen and face each other across a gap.", "check_against_measurements": {"summary": "Barriers for holes were compared with 18 photoemission values from three groups, mostly of simple oxides on GaN. A change of insulator within one group's values was 0.63 eV off, against 1.03 eV for predicting no change, but among the metal oxides alone it was hardly better than predicting no change. Barriers for electrons failed the same check (1.6 eV off, no better than no change), and oxynitrides, the interface's own dipole and the other properties are unchecked.", "properties": {"barrier for holes": {"bar": "missed, with an error in a change of 0.63 eV, where 0.5 was allowed and predicting no change gives 1.03", "least_change_taken_as_resolved": "0.65 eV"}}, "failed": {"barrier for electrons": "an error in a change of 1.63 eV, against a bar of 0.50 and 1.60 for predicting no change"}}, "known_limit": "Against 12 measured cases on GaN and SiC, ten of this method's conduction edges were within about 0.8 eV, as often high as low. MgO's was about 3 eV too low, and that of an oxide of Al and Ti 1.5 eV too high. So a change in the barrier for electrons between insulators was no better than predicting none.", "caveats": ["By our own rule, a cell is partly crystallised if its cations' strongest Bragg peak is over half a perfect crystal's. Glassy ones have 0.15 to 0.4 of it, and some lie between.", "The hybrid's gaps of these glasses can miss those of real films by about 2 eV either way. Silica's is 9.9 eV against a measured 8.9 (Afanas'ev and Stesmans, 2000), and MgO's barriers on GaN are 2.3 eV for holes and 0.1 for electrons, against a measured 1.2 and 2.8 (Supardan and colleagues, 2019)."], "against_photoemission": "This very pair wasn't compared. In the check's Ta₂O₅ on GaN, the insulator's conduction edge over the channel's valence edge is 0.78 eV above one group's measured value, and the barrier for holes is 0.44 eV above one group's measured value. This design may miss by another amount.", "quench_ps": 13.8, "partly_crystallised": false, "strongest_bragg_peak_of_the_cations": 0.201, "barriers_ev": {"electrons": 1.507, "holes": 1.273}, "r2scan_gap_at_one_k_point_ev": 2.26, "largest_force_left_ev_angstrom": 0.044, "structure_from_learned_potential": {"lattice_angstrom": [[9.567, 5.524, 0.0], [-9.567, 5.524, 0.0], [0.0, 0.0, 45.917]], "sites_fractional": [["Ga", 0.0039, 0.5078, 0.6113], ["Ga", 0.169, 0.8358, 0.6081], ["Ga", 0.999, 0.9996, 0.6093], ["Ga", 0.1669, 0.3351, 0.608], ["Ga", 0.3361, 0.6662, 0.6129], ["Ga", 0.337, 0.1712, 0.6094], ["Ga", 0.4984, 0.502, 0.6118], ["Ga", 0.6656, 0.8325, 0.6094], ["Ga", 0.5028, 0.9987, 0.6157], ["Ga", 0.6688, 0.3364, 0.6136], ["Ga", 0.8377, 0.6709, 0.6116], ["Ga", 0.8361, 0.1729, 0.6104], ["N", 0.1702, 0.6693, 0.597], ["N", 0.3405, 0.0046, 0.5978], ["N", 0.1674, 0.1668, 0.5963], ["N", 0.3343, 0.5014, 0.5964], ["N", 0.4994, 0.8354, 0.5975], ["N", 0.5031, 0.3365, 0.5975], ["N", 0.6671, 0.666, 0.5969], ["N", 0.8342, 0.004, 0.5975], ["N", 0.6653, 0.1669, 0.5988], ["N", 0.8349, 0.5004, 0.5977], ["N", 0.0018, 0.8355, 0.5957], ["N", 0.0008, 0.3389, 0.5963], ["Ga", 0.1673, 0.6661, 0.5546], ["Ga", 0.3359, 0.0011, 0.5549], ["Ga", 0.167, 0.1665, 0.5539], ["Ga", 0.3345, 0.5012, 0.5544], ["Ga", 0.4991, 0.8341, 0.5552], ["Ga", 0.5012, 0.3344, 0.5549], ["Ga", 0.6666, 0.6659, 0.5547], ["Ga", 0.8332, 0.0007, 0.5544], ["Ga", 0.6653, 0.1662, 0.5557], ["Ga", 0.8333, 0.4995, 0.5552], ["Ga", 0.9996, 0.8329, 0.5539], ["Ga", 0.9996, 0.3344, 0.5541], ["N", 0.0, 0.5, 0.5405], ["N", 0.1667, 0.8333, 0.5405], ["N", 0.0, 0.0, 0.5405], ["N", 0.1667, 0.3333, 0.5405], ["N", 0.3333, 0.6667, 0.5405], ["N", 0.3333, 0.1667, 0.5405], ["N", 0.5, 0.5, 0.5405], ["N", 0.6667, 0.8333, 0.5405], ["N", 0.5, 0.0, 0.5405], ["N", 0.6667, 0.3333, 0.5405], ["N", 0.8333, 0.6667, 0.5405], ["N", 0.8333, 0.1667, 0.5405], ["Ga", 0.0, 0.5, 0.4979], ["Ga", 0.1667, 0.8333, 0.4979], ["Ga", 0.0, 0.0, 0.4979], ["Ga", 0.1667, 0.3333, 0.4979], ["Ga", 0.3333, 0.6667, 0.4979], ["Ga", 0.3333, 0.1667, 0.4979], ["Ga", 0.5, 0.5, 0.4979], ["Ga", 0.6667, 0.8333, 0.4979], ["Ga", 0.5, 0.0, 0.4979], ["Ga", 0.6667, 0.3333, 0.4979], ["Ga", 0.8333, 0.6667, 0.4979], ["Ga", 0.8333, 0.1667, 0.4979], ["N", 0.1667, 0.6667, 0.484], ["N", 0.3333, 1.0, 0.484], ["N", 0.1667, 0.1667, 0.484], ["N", 0.3333, 0.5, 0.484], ["N", 0.5, 0.8333, 0.484], ["N", 0.5, 0.3333, 0.484], ["N", 0.6667, 0.6667, 0.484], ["N", 0.8333, 1.0, 0.484], ["N", 0.6667, 0.1667, 0.484], ["N", 0.8333, 0.5, 0.484], ["N", 0.0, 0.8333, 0.484], ["N", 1.0, 0.3333, 0.484], ["Ga", 0.1667, 0.6667, 0.4414], ["Ga", 0.3333, 1.0, 0.4414], ["Ga", 0.1667, 0.1667, 0.4414], ["Ga", 0.3333, 0.5, 0.4414], ["Ga", 0.5, 0.8333, 0.4414], ["Ga", 0.5, 0.3333, 0.4414], ["Ga", 0.6667, 0.6667, 0.4414], ["Ga", 0.8333, 1.0, 0.4414], ["Ga", 0.6667, 0.1667, 0.4414], ["Ga", 0.8333, 0.5, 0.4414], ["Ga", 0.0, 0.8333, 0.4414], ["Ga", 1.0, 0.3333, 0.4414], ["N", 0.0, 0.5, 0.4274], ["N", 0.1667, 0.8333, 0.4274], ["N", 0.0, 0.0, 0.4274], ["N", 0.1667, 0.3333, 0.4274], ["N", 0.3333, 0.6667, 0.4274], ["N", 0.3333, 0.1667, 0.4274], ["N", 0.5, 0.5, 0.4274], ["N", 0.6667, 0.8333, 0.4274], ["N", 0.5, 0.0, 0.4274], ["N", 0.6667, 0.3333, 0.4274], ["N", 0.8333, 0.6667, 0.4274], ["N", 0.8333, 0.1667, 0.4274], ["Ga", 0.0, 0.5, 0.3848], ["Ga", 0.1667, 0.8333, 0.3848], ["Ga", 0.0, 0.0, 0.3848], ["Ga", 0.1667, 0.3333, 0.3848], ["Ga", 0.3333, 0.6667, 0.3848], ["Ga", 0.3333, 0.1667, 0.3848], ["Ga", 0.5, 0.5, 0.3848], ["Ga", 0.6667, 0.8333, 0.3848], ["Ga", 0.5, 0.0, 0.3848], ["Ga", 0.6667, 0.3333, 0.3848], ["Ga", 0.8333, 0.6667, 0.3848], ["Ga", 0.8333, 0.1667, 0.3848], ["N", 0.1667, 0.6667, 0.3709], ["N", 0.3333, 1.0, 0.3709], ["N", 0.1667, 0.1667, 0.3709], ["N", 0.3333, 0.5, 0.3709], ["N", 0.5, 0.8333, 0.3709], ["N", 0.5, 0.3333, 0.3709], ["N", 0.6667, 0.6667, 0.3709], ["N", 0.8333, 1.0, 0.3709], ["N", 0.6667, 0.1667, 0.3709], ["N", 0.8333, 0.5, 0.3709], ["N", 0.0, 0.8333, 0.3709], ["N", 1.0, 0.3333, 0.3709], ["H", 0.3333, 1.0, 0.3486], ["H", 0.1667, 0.1667, 0.3486], ["H", 0.3333, 0.5, 0.3486], ["H", 0.5, 0.8333, 0.3486], ["H", 0.6667, 0.6667, 0.3486], ["H", 0.6667, 0.1667, 0.3486], ["H", 0.8333, 0.5, 0.3486], ["H", 0.0, 0.8333, 0.3486], ["H", 1.0, 0.3333, 0.3486], ["Ga", 0.0014, 0.5028, 0.9977], ["Ga", 0.164, 0.8366, 0.9998], ["Ga", 0.998, 0.9984, 0.9981], ["Ga", 0.1669, 0.3352, 0.0003], ["Ga", 0.3337, 0.6719, 0.9974], ["Ga", 0.3313, 0.1677, 0.9995], ["Ga", 0.4967, 0.4971, 0.0035], ["Ga", 0.6591, 0.8301, 0.0038], ["Ga", 0.4902, 0.9993, 0.9985], ["Ga", 0.6661, 0.3322, 0.9972], ["Ga", 0.8256, 0.6669, 0.0019], ["Ga", 0.8308, 0.1665, 0.0074], ["N", 0.1649, 0.6684, 0.0128], ["N", 0.3297, 0.002, 0.0148], ["N", 0.1625, 0.1664, 0.0132], ["N", 0.3298, 0.5039, 0.014], ["N", 0.494, 0.8376, 0.0143], ["N", 0.501, 0.3294, 0.0142], ["N", 0.6618, 0.6648, 0.0172], ["N", 0.8318, 0.9991, 0.0139], ["N", 0.6619, 0.1639, 0.0134], ["N", 0.8332, 0.4996, 0.0127], ["N", 0.9953, 0.8334, 0.0139], ["N", 0.9983, 0.3349, 0.0137], ["Ga", 0.1669, 0.6673, 0.0556], ["Ga", 0.3329, 0.0003, 0.0565], ["Ga", 0.1665, 0.1663, 0.056], ["Ga", 0.3331, 0.5017, 0.0564], ["Ga", 0.4977, 0.8338, 0.0565], ["Ga", 0.5004, 0.332, 0.0565], ["Ga", 0.6664, 0.6659, 0.0582], ["Ga", 0.8339, 0.9984, 0.0573], ["Ga", 0.6635, 0.1662, 0.0567], ["Ga", 0.8334, 0.4994, 0.0556], ["Ga", 1.0, 0.8335, 0.0563], ["Ga", 0.0018, 0.3359, 0.0571], ["N", 0.0, 0.5, 0.0705], ["N", 0.1667, 0.8333, 0.0705], ["N", 0.0, 0.0, 0.0705], ["N", 0.1667, 0.3333, 0.0705], ["N", 0.3333, 0.6667, 0.0705], ["N", 0.3333, 0.1667, 0.0705], ["N", 0.5, 0.5, 0.0705], ["N", 0.6667, 0.8333, 0.0705], ["N", 0.5, 0.0, 0.0705], ["N", 0.6667, 0.3333, 0.0705], ["N", 0.8333, 0.6667, 0.0705], ["N", 0.8333, 0.1667, 0.0705], ["Ga", 0.0, 0.5, 0.1131], ["Ga", 0.1667, 0.8333, 0.1131], ["Ga", 0.0, 0.0, 0.1131], ["Ga", 0.1667, 0.3333, 0.1131], ["Ga", 0.3333, 0.6667, 0.1131], ["Ga", 0.3333, 0.1667, 0.1131], ["Ga", 0.5, 0.5, 0.1131], ["Ga", 0.6667, 0.8333, 0.1131], ["Ga", 0.5, 0.0, 0.1131], ["Ga", 0.6667, 0.3333, 0.1131], ["Ga", 0.8333, 0.6667, 0.1131], ["Ga", 0.8333, 0.1667, 0.1131], ["N", 0.1667, 0.6667, 0.1271], ["N", 0.3333, 1.0, 0.1271], ["N", 0.1667, 0.1667, 0.1271], ["N", 0.3333, 0.5, 0.1271], ["N", 0.5, 0.8333, 0.1271], ["N", 0.5, 0.3333, 0.1271], ["N", 0.6667, 0.6667, 0.1271], ["N", 0.8333, 1.0, 0.1271], ["N", 0.6667, 0.1667, 0.1271], ["N", 0.8333, 0.5, 0.1271], ["N", 0.0, 0.8333, 0.1271], ["N", 1.0, 0.3333, 0.1271], ["Ga", 0.1667, 0.6667, 0.1697], ["Ga", 0.3333, 1.0, 0.1697], ["Ga", 0.1667, 0.1667, 0.1697], ["Ga", 0.3333, 0.5, 0.1697], ["Ga", 0.5, 0.8333, 0.1697], ["Ga", 0.5, 0.3333, 0.1697], ["Ga", 0.6667, 0.6667, 0.1697], ["Ga", 0.8333, 1.0, 0.1697], ["Ga", 0.6667, 0.1667, 0.1697], ["Ga", 0.8333, 0.5, 0.1697], ["Ga", 0.0, 0.8333, 0.1697], ["Ga", 1.0, 0.3333, 0.1697], ["N", 0.0, 0.5, 0.1836], ["N", 0.1667, 0.8333, 0.1836], ["N", 0.0, 0.0, 0.1836], ["N", 0.1667, 0.3333, 0.1836], ["N", 0.3333, 0.6667, 0.1836], ["N", 0.3333, 0.1667, 0.1836], ["N", 0.5, 0.5, 0.1836], ["N", 0.6667, 0.8333, 0.1836], ["N", 0.5, 0.0, 0.1836], ["N", 0.6667, 0.3333, 0.1836], ["N", 0.8333, 0.6667, 0.1836], ["N", 0.8333, 0.1667, 0.1836], ["Ga", 0.0, 0.5, 0.2262], ["Ga", 0.1667, 0.8333, 0.2262], ["Ga", 0.0, 0.0, 0.2262], ["Ga", 0.1667, 0.3333, 0.2262], ["Ga", 0.3333, 0.6667, 0.2262], ["Ga", 0.3333, 0.1667, 0.2262], ["Ga", 0.5, 0.5, 0.2262], ["Ga", 0.6667, 0.8333, 0.2262], ["Ga", 0.5, 0.0, 0.2262], ["Ga", 0.6667, 0.3333, 0.2262], ["Ga", 0.8333, 0.6667, 0.2262], ["Ga", 0.8333, 0.1667, 0.2262], ["N", 0.1667, 0.6667, 0.2402], ["N", 0.3333, 1.0, 0.2402], ["N", 0.1667, 0.1667, 0.2402], ["N", 0.3333, 0.5, 0.2402], ["N", 0.5, 0.8333, 0.2402], ["N", 0.5, 0.3333, 0.2402], ["N", 0.6667, 0.6667, 0.2402], ["N", 0.8333, 1.0, 0.2402], ["N", 0.6667, 0.1667, 0.2402], ["N", 0.8333, 0.5, 0.2402], ["N", 0.0, 0.8333, 0.2402], ["N", 1.0, 0.3333, 0.2402], ["H", 0.3333, 1.0, 0.2624], ["H", 0.1667, 0.1667, 0.2624], ["H", 0.3333, 0.5, 0.2624], ["H", 0.5, 0.8333, 0.2624], ["H", 0.6667, 0.6667, 0.2624], ["H", 0.6667, 0.1667, 0.2624], ["H", 0.8333, 0.5, 0.2624], ["H", 0.0, 0.8333, 0.2624], ["H", 1.0, 0.3333, 0.2624], ["Y", 0.2958, 0.5103, 0.8693], ["Ta", 0.4934, 0.5035, 0.7889], ["O", 0.664, 0.3381, 0.6539], ["O", 0.5152, 0.1965, 0.791], ["O", 0.6211, 0.781, 0.9663], ["O", 0.4236, 0.0155, 0.8362], ["O", 0.0195, 0.9451, 0.8453], ["O", 0.3366, 0.661, 0.652], ["O", 0.7876, 0.6556, 0.9627], ["O", 0.1191, 0.3088, 0.8408], ["O", 0.6117, 0.5095, 0.8197], ["Ta", 0.3915, 0.7567, 0.9188], ["O", 0.9726, 0.7601, 0.7346], ["Y", 0.3703, 0.7335, 0.7515], ["O", 0.1737, 0.3283, 0.9031], ["O", 0.7266, 0.7272, 0.8587], ["Ta", 0.8751, 0.7838, 0.8324], ["O", 0.1713, 0.6189, 0.8452], ["O", 0.2022, 0.914, 0.7021], ["O", 0.9529, 0.9791, 0.743], ["O", 0.4917, 0.4794, 0.9643], ["O", 0.8931, 0.3308, 0.7042], ["Y", 0.6463, 0.1491, 0.9256], ["O", 0.4715, 0.0263, 0.9589], ["O", 0.7484, 0.48, 0.7153], ["O", 0.4554, 0.9439, 0.7696], ["O", 0.7509, 0.3326, 0.7616], ["Ta", 0.106, 0.9527, 0.7336], ["O", 0.1453, 0.1024, 0.7029], ["O", 0.4493, 0.5996, 0.9197], ["Ta", 0.1633, 0.0012, 0.6679], ["O", 0.9347, 0.0255, 0.8913], ["O", 0.4251, 0.3516, 0.7636], ["O", 0.6266, 0.4973, 0.9168], ["O", 0.6976, 0.3211, 0.9583], ["O", 0.855, 0.2152, 0.6509], ["O", 0.2297, 0.0243, 0.7646], ["O", 0.1768, 0.5664, 0.9057], ["O", 0.5598, 0.1755, 0.7282], ["Y", 0.3069, 0.3405, 0.68], ["Ta", 0.6139, 0.1342, 0.8407], ["O", 0.6856, 0.7322, 0.7056], ["O", 0.5279, 0.6649, 0.7671], ["Y", 0.2824, 0.7701, 0.6805], ["O", 0.184, 0.8587, 0.6486], ["Ta", 0.5867, 0.3616, 0.7386], ["O", 0.939, 0.6502, 0.8356], ["O", 0.6589, 0.8232, 0.649], ["O", 0.3234, 0.1722, 0.9595], ["O", 0.6763, 0.0835, 0.8734], ["Ta", 0.1026, 0.653, 0.8094], ["Y", 0.6851, 0.8864, 0.883], ["O", 0.2689, 0.1441, 0.8244], ["Y", 0.8351, 0.5219, 0.9354], ["Ta", 0.3299, 0.053, 0.8023], ["O", 0.9853, 0.7674, 0.9125], ["Ta", 0.6257, 0.1173, 0.7656], ["O", 0.824, 0.8111, 0.7965], ["O", 0.7601, 0.8003, 0.9171], ["O", 0.7668, 0.0342, 0.6962], ["O", 0.0082, 0.9857, 0.6499], ["Y", 0.9587, 0.5429, 0.7346], ["O", 0.2899, 0.8533, 0.9096], ["O", 0.5133, 0.9954, 0.6567], ["Ta", 0.3107, 0.0156, 0.9346], ["O", 0.4713, 0.8142, 0.708], ["Y", 0.3828, 0.3409, 0.9249], ["O", 0.9738, 0.9912, 0.9584], ["O", 0.1833, 0.6543, 0.7227], ["O", 0.4805, 0.4816, 0.6516], ["O", 0.8468, 0.6703, 0.6503], ["O", 0.4455, 0.7382, 0.8777], ["O", 0.5726, 0.9144, 0.9209], ["O", 0.8919, 0.26, 0.9249], ["Ta", 0.0154, 0.359, 0.6708], ["O", 0.9602, 0.6065, 0.7801], ["O", 0.1449, 0.3215, 0.648], ["O", 0.3109, 0.1644, 0.6518], ["O", 0.8583, 0.5014, 0.8902], ["O", 0.4044, 0.3818, 0.8753], ["Y", 0.7733, 0.7553, 0.7509], ["O", 0.1774, 0.052, 0.9101], ["Y", 0.6685, 0.1809, 0.6814], ["Y", 0.6767, 0.5362, 0.6748], ["O", 0.9733, 0.4239, 0.812], ["O", 0.6656, 0.3197, 0.8458], ["O", 0.7486, 0.0685, 0.752], ["O", 0.1629, 0.3491, 0.9604], ["O", 0.7037, 0.1301, 0.8069], ["Y", 0.1519, 0.1565, 0.866], ["O", 0.0657, 0.2785, 0.7725], ["O", 0.0381, 0.5204, 0.6531], ["O", 0.4649, 0.1668, 0.912], ["O", 0.0152, 0.5012, 0.9572], ["O", 0.6781, 0.5295, 0.766], ["Y", 0.9559, 0.1728, 0.7306], ["O", 0.1787, 0.8853, 0.9615], ["O", 0.2074, 0.5933, 0.7856], ["O", 0.3371, 0.7045, 0.958], ["O", 0.1307, 0.3491, 0.7021], ["Ta", 0.6374, 0.8529, 0.6872], ["Y", 0.6362, 0.4807, 0.8696], ["Ta", 0.0762, 0.3908, 0.93], ["O", 0.1998, 0.8467, 0.8066], ["Ta", 0.1227, 0.3911, 0.8043], ["O", 0.4866, 0.377, 0.7075], ["Y", 0.0665, 0.6673, 0.8821], ["Ta", 0.6196, 0.6483, 0.9415], ["O", 0.3351, 0.4785, 0.8103], ["Y", 0.7682, 0.4375, 0.8023], ["Ta", 0.969, 0.9261, 0.9205]]}, "structure_after_r2scan": {"lattice_angstrom": [[9.567, 5.524, 0.0], [-9.567, 5.524, 0.0], [0.0, 0.0, 45.917]], "sites_fractional": [["Ga", 0.0038, 0.5059, 0.6111], ["Ga", 0.169, 0.8349, 0.6085], ["Ga", 0.9994, 0.9983, 0.6094], ["Ga", 0.1679, 0.3341, 0.6079], ["Ga", 0.3348, 0.6654, 0.6125], ["Ga", 0.3369, 0.1697, 0.6093], ["Ga", 0.4997, 0.5016, 0.612], ["Ga", 0.6656, 0.8315, 0.6096], ["Ga", 0.503, 0.9986, 0.6153], ["Ga", 0.6694, 0.3348, 0.6134], ["Ga", 0.8378, 0.6694, 0.6114], ["Ga", 0.8371, 0.1718, 0.6104], ["N", 0.1695, 0.6687, 0.5968], ["N", 0.3405, 0.0038, 0.5976], ["N", 0.1677, 0.1657, 0.5962], ["N", 0.3353, 0.501, 0.5966], ["N", 0.4999, 0.8349, 0.5976], ["N", 0.5035, 0.3355, 0.5977], ["N", 0.6676, 0.6658, 0.5969], ["N", 0.8345, 0.0026, 0.5976], ["N", 0.6665, 0.1662, 0.5987], ["N", 0.8349, 0.499, 0.5975], ["N", 0.0024, 0.8347, 0.5958], ["N", 0.0017, 0.3377, 0.5962], ["Ga", 0.1671, 0.6663, 0.5545], ["Ga", 0.3356, 0.0008, 0.5548], ["Ga", 0.1669, 0.1663, 0.5539], ["Ga", 0.3346, 0.5012, 0.5545], ["Ga", 0.4993, 0.834, 0.5552], ["Ga", 0.5014, 0.3344, 0.555], ["Ga", 0.6666, 0.666, 0.5547], ["Ga", 0.8333, 0.0005, 0.5545], ["Ga", 0.6655, 0.1663, 0.5556], ["Ga", 0.8333, 0.4995, 0.5551], ["Ga", 0.9997, 0.8328, 0.5539], ["Ga", 0.9998, 0.3343, 0.5541], ["N", 0.0, 0.5, 0.5405], ["N", 0.1667, 0.8333, 0.5405], ["N", 0.0, 0.0, 0.5405], ["N", 0.1667, 0.3333, 0.5405], ["N", 0.3333, 0.6667, 0.5405], ["N", 0.3333, 0.1667, 0.5405], ["N", 0.5, 0.5, 0.5405], ["N", 0.6667, 0.8333, 0.5405], ["N", 0.5, 0.0, 0.5405], ["N", 0.6667, 0.3333, 0.5405], ["N", 0.8333, 0.6667, 0.5405], ["N", 0.8333, 0.1667, 0.5405], ["Ga", 0.0, 0.5, 0.4979], ["Ga", 0.1667, 0.8333, 0.4979], ["Ga", 0.0, 0.0, 0.4979], ["Ga", 0.1667, 0.3333, 0.4979], ["Ga", 0.3333, 0.6667, 0.4979], ["Ga", 0.3333, 0.1667, 0.4979], ["Ga", 0.5, 0.5, 0.4979], ["Ga", 0.6667, 0.8333, 0.4979], ["Ga", 0.5, 0.0, 0.4979], ["Ga", 0.6667, 0.3333, 0.4979], ["Ga", 0.8333, 0.6667, 0.4979], ["Ga", 0.8333, 0.1667, 0.4979], ["N", 0.1667, 0.6667, 0.484], ["N", 0.3333, 1.0, 0.484], ["N", 0.1667, 0.1667, 0.484], ["N", 0.3333, 0.5, 0.484], ["N", 0.5, 0.8333, 0.484], ["N", 0.5, 0.3333, 0.484], ["N", 0.6667, 0.6667, 0.484], ["N", 0.8333, 1.0, 0.484], ["N", 0.6667, 0.1667, 0.484], ["N", 0.8333, 0.5, 0.484], ["N", 0.0, 0.8333, 0.484], ["N", 1.0, 0.3333, 0.484], ["Ga", 0.1667, 0.6667, 0.4414], ["Ga", 0.3333, 1.0, 0.4414], ["Ga", 0.1667, 0.1667, 0.4414], ["Ga", 0.3333, 0.5, 0.4414], ["Ga", 0.5, 0.8333, 0.4414], ["Ga", 0.5, 0.3333, 0.4414], ["Ga", 0.6667, 0.6667, 0.4414], ["Ga", 0.8333, 1.0, 0.4414], ["Ga", 0.6667, 0.1667, 0.4414], ["Ga", 0.8333, 0.5, 0.4414], ["Ga", 0.0, 0.8333, 0.4414], ["Ga", 1.0, 0.3333, 0.4414], ["N", 0.0, 0.5, 0.4274], ["N", 0.1667, 0.8333, 0.4274], ["N", 0.0, 0.0, 0.4274], ["N", 0.1667, 0.3333, 0.4274], ["N", 0.3333, 0.6667, 0.4274], ["N", 0.3333, 0.1667, 0.4274], ["N", 0.5, 0.5, 0.4274], ["N", 0.6667, 0.8333, 0.4274], ["N", 0.5, 0.0, 0.4274], ["N", 0.6667, 0.3333, 0.4274], ["N", 0.8333, 0.6667, 0.4274], ["N", 0.8333, 0.1667, 0.4274], ["Ga", 0.0, 0.5, 0.3848], ["Ga", 0.1667, 0.8333, 0.3848], ["Ga", 0.0, 0.0, 0.3848], ["Ga", 0.1667, 0.3333, 0.3848], ["Ga", 0.3333, 0.6667, 0.3848], ["Ga", 0.3333, 0.1667, 0.3848], ["Ga", 0.5, 0.5, 0.3848], ["Ga", 0.6667, 0.8333, 0.3848], ["Ga", 0.5, 0.0, 0.3848], ["Ga", 0.6667, 0.3333, 0.3848], ["Ga", 0.8333, 0.6667, 0.3848], ["Ga", 0.8333, 0.1667, 0.3848], ["N", 0.1667, 0.6667, 0.3709], ["N", 0.3333, 1.0, 0.3709], ["N", 0.1667, 0.1667, 0.3709], ["N", 0.3333, 0.5, 0.3709], ["N", 0.5, 0.8333, 0.3709], ["N", 0.5, 0.3333, 0.3709], ["N", 0.6667, 0.6667, 0.3709], ["N", 0.8333, 1.0, 0.3709], ["N", 0.6667, 0.1667, 0.3709], ["N", 0.8333, 0.5, 0.3709], ["N", 0.0, 0.8333, 0.3709], ["N", 1.0, 0.3333, 0.3709], ["H", 0.3333, 1.0, 0.3486], ["H", 0.1667, 0.1667, 0.3486], ["H", 0.3333, 0.5, 0.3486], ["H", 0.5, 0.8333, 0.3486], ["H", 0.6667, 0.6667, 0.3486], ["H", 0.6667, 0.1667, 0.3486], ["H", 0.8333, 0.5, 0.3486], ["H", 0.0, 0.8333, 0.3486], ["H", 1.0, 0.3333, 0.3486], ["Ga", 0.0034, 0.5012, 0.9977], ["Ga", 0.1653, 0.8354, 0.9998], ["Ga", 0.9989, 0.9972, 0.9978], ["Ga", 0.1679, 0.3336, 0.0003], ["Ga", 0.3345, 0.6701, 0.9973], ["Ga", 0.3325, 0.1661, 0.9994], ["Ga", 0.4978, 0.4954, 0.0032], ["Ga", 0.6596, 0.8279, 0.0033], ["Ga", 0.4917, 0.998, 0.9985], ["Ga", 0.6677, 0.3305, 0.9971], ["Ga", 0.8271, 0.6655, 0.0017], ["Ga", 0.8318, 0.1658, 0.0069], ["N", 0.1665, 0.6675, 0.0127], ["N", 0.3311, 0.0008, 0.0147], ["N", 0.1636, 0.1647, 0.0132], ["N", 0.3313, 0.5025, 0.0139], ["N", 0.4954, 0.8359, 0.0141], ["N", 0.5021, 0.328, 0.0142], ["N", 0.6629, 0.6632, 0.0169], ["N", 0.8324, 0.9979, 0.0136], ["N", 0.6628, 0.1626, 0.0135], ["N", 0.8347, 0.4983, 0.0126], ["N", 0.9966, 0.8325, 0.0137], ["N", 0.9997, 0.3338, 0.0138], ["Ga", 0.1671, 0.6672, 0.0555], ["Ga", 0.3331, 0.0002, 0.0564], ["Ga", 0.1666, 0.166, 0.0559], ["Ga", 0.3332, 0.5016, 0.0563], ["Ga", 0.4978, 0.8336, 0.0563], ["Ga", 0.5005, 0.3318, 0.0563], ["Ga", 0.6665, 0.6657, 0.058], ["Ga", 0.834, 0.9984, 0.0571], ["Ga", 0.6636, 0.166, 0.0567], ["Ga", 0.8336, 0.4993, 0.0555], ["Ga", 0.0, 0.8333, 0.0562], ["Ga", 0.0018, 0.3357, 0.057], ["N", 0.0, 0.5, 0.0705], ["N", 0.1667, 0.8333, 0.0705], ["N", 0.0, 0.0, 0.0705], ["N", 0.1667, 0.3333, 0.0705], ["N", 0.3333, 0.6667, 0.0705], ["N", 0.3333, 0.1667, 0.0705], ["N", 0.5, 0.5, 0.0705], ["N", 0.6667, 0.8333, 0.0705], ["N", 0.5, 0.0, 0.0705], ["N", 0.6667, 0.3333, 0.0705], ["N", 0.8333, 0.6667, 0.0705], ["N", 0.8333, 0.1667, 0.0705], ["Ga", 0.0, 0.5, 0.1131], ["Ga", 0.1667, 0.8333, 0.1131], ["Ga", 0.0, 0.0, 0.1131], ["Ga", 0.1667, 0.3333, 0.1131], ["Ga", 0.3333, 0.6667, 0.1131], ["Ga", 0.3333, 0.1667, 0.1131], ["Ga", 0.5, 0.5, 0.1131], ["Ga", 0.6667, 0.8333, 0.1131], ["Ga", 0.5, 0.0, 0.1131], ["Ga", 0.6667, 0.3333, 0.1131], ["Ga", 0.8333, 0.6667, 0.1131], ["Ga", 0.8333, 0.1667, 0.1131], ["N", 0.1667, 0.6667, 0.1271], ["N", 0.3333, 1.0, 0.1271], ["N", 0.1667, 0.1667, 0.1271], ["N", 0.3333, 0.5, 0.1271], ["N", 0.5, 0.8333, 0.1271], ["N", 0.5, 0.3333, 0.1271], ["N", 0.6667, 0.6667, 0.1271], ["N", 0.8333, 1.0, 0.1271], ["N", 0.6667, 0.1667, 0.1271], ["N", 0.8333, 0.5, 0.1271], ["N", 0.0, 0.8333, 0.1271], ["N", 1.0, 0.3333, 0.1271], ["Ga", 0.1667, 0.6667, 0.1697], ["Ga", 0.3333, 1.0, 0.1697], ["Ga", 0.1667, 0.1667, 0.1697], ["Ga", 0.3333, 0.5, 0.1697], ["Ga", 0.5, 0.8333, 0.1697], ["Ga", 0.5, 0.3333, 0.1697], ["Ga", 0.6667, 0.6667, 0.1697], ["Ga", 0.8333, 1.0, 0.1697], ["Ga", 0.6667, 0.1667, 0.1697], ["Ga", 0.8333, 0.5, 0.1697], ["Ga", 0.0, 0.8333, 0.1697], ["Ga", 1.0, 0.3333, 0.1697], ["N", 0.0, 0.5, 0.1836], ["N", 0.1667, 0.8333, 0.1836], ["N", 0.0, 0.0, 0.1836], ["N", 0.1667, 0.3333, 0.1836], ["N", 0.3333, 0.6667, 0.1836], ["N", 0.3333, 0.1667, 0.1836], ["N", 0.5, 0.5, 0.1836], ["N", 0.6667, 0.8333, 0.1836], ["N", 0.5, 0.0, 0.1836], ["N", 0.6667, 0.3333, 0.1836], ["N", 0.8333, 0.6667, 0.1836], ["N", 0.8333, 0.1667, 0.1836], ["Ga", 0.0, 0.5, 0.2262], ["Ga", 0.1667, 0.8333, 0.2262], ["Ga", 0.0, 0.0, 0.2262], ["Ga", 0.1667, 0.3333, 0.2262], ["Ga", 0.3333, 0.6667, 0.2262], ["Ga", 0.3333, 0.1667, 0.2262], ["Ga", 0.5, 0.5, 0.2262], ["Ga", 0.6667, 0.8333, 0.2262], ["Ga", 0.5, 0.0, 0.2262], ["Ga", 0.6667, 0.3333, 0.2262], ["Ga", 0.8333, 0.6667, 0.2262], ["Ga", 0.8333, 0.1667, 0.2262], ["N", 0.1667, 0.6667, 0.2402], ["N", 0.3333, 1.0, 0.2402], ["N", 0.1667, 0.1667, 0.2402], ["N", 0.3333, 0.5, 0.2402], ["N", 0.5, 0.8333, 0.2402], ["N", 0.5, 0.3333, 0.2402], ["N", 0.6667, 0.6667, 0.2402], ["N", 0.8333, 1.0, 0.2402], ["N", 0.6667, 0.1667, 0.2402], ["N", 0.8333, 0.5, 0.2402], ["N", 0.0, 0.8333, 0.2402], ["N", 1.0, 0.3333, 0.2402], ["H", 0.3333, 1.0, 0.2624], ["H", 0.1667, 0.1667, 0.2624], ["H", 0.3333, 0.5, 0.2624], ["H", 0.5, 0.8333, 0.2624], ["H", 0.6667, 0.6667, 0.2624], ["H", 0.6667, 0.1667, 0.2624], ["H", 0.8333, 0.5, 0.2624], ["H", 0.0, 0.8333, 0.2624], ["H", 1.0, 0.3333, 0.2624], ["Y", 0.3015, 0.5034, 0.8701], ["Ta", 0.5111, 0.5018, 0.789], ["O", 0.6682, 0.3345, 0.6538], ["O", 0.5191, 0.1762, 0.7949], ["O", 0.6247, 0.7773, 0.9659], ["O", 0.4188, 0.0059, 0.8391], ["O", 0.0347, 0.9245, 0.8489], ["O", 0.3283, 0.6598, 0.6515], ["O", 0.7904, 0.6509, 0.9625], ["O", 0.1317, 0.3052, 0.841], ["O", 0.6324, 0.5138, 0.8198], ["Ta", 0.3958, 0.7518, 0.9187], ["O", 0.987, 0.7612, 0.7352], ["Y", 0.3824, 0.7254, 0.7506], ["O", 0.1799, 0.3246, 0.9034], ["O", 0.7355, 0.7231, 0.8593], ["Ta", 0.8847, 0.7742, 0.8336], ["O", 0.1788, 0.6098, 0.8452], ["O", 0.2131, 0.9194, 0.7022], ["O", 0.9639, 0.9779, 0.7436], ["O", 0.4957, 0.4752, 0.9641], ["O", 0.9009, 0.3281, 0.7043], ["Y", 0.6505, 0.144, 0.9254], ["O", 0.475, 0.0205, 0.9587], ["O", 0.7616, 0.4751, 0.7147], ["O", 0.4651, 0.9338, 0.767], ["O", 0.7466, 0.3214, 0.7631], ["Ta", 0.1185, 0.9545, 0.7344], ["O", 0.1498, 0.1032, 0.7034], ["O", 0.4523, 0.5938, 0.9195], ["Ta", 0.1655, 0.0019, 0.6681], ["O", 0.9391, 0.0201, 0.8909], ["O", 0.4448, 0.3452, 0.7651], ["O", 0.632, 0.4933, 0.9168], ["O", 0.7023, 0.3163, 0.9584], ["O", 0.8586, 0.211, 0.6508], ["O", 0.241, 0.0235, 0.7656], ["O", 0.1808, 0.5622, 0.9058], ["O", 0.5678, 0.1716, 0.7281], ["Y", 0.3143, 0.3418, 0.6804], ["Ta", 0.6116, 0.1252, 0.84], ["O", 0.7087, 0.7306, 0.7061], ["O", 0.5433, 0.6609, 0.7668], ["Y", 0.3084, 0.7902, 0.6804], ["O", 0.1881, 0.8607, 0.6487], ["Ta", 0.6009, 0.3599, 0.7382], ["O", 0.9452, 0.6374, 0.8345], ["O", 0.6595, 0.8208, 0.6493], ["O", 0.3275, 0.1673, 0.9594], ["O", 0.6764, 0.0765, 0.8727], ["Ta", 0.1138, 0.644, 0.809], ["Y", 0.6882, 0.882, 0.8824], ["O", 0.2674, 0.1388, 0.825], ["Y", 0.8399, 0.5177, 0.9351], ["Ta", 0.33, 0.0442, 0.8046], ["O", 0.9889, 0.7617, 0.9126], ["Ta", 0.6327, 0.1085, 0.7664], ["O", 0.8445, 0.8153, 0.7978], ["O", 0.7628, 0.7959, 0.9168], ["O", 0.7866, 0.0345, 0.696], ["O", 0.0102, 0.9847, 0.6498], ["Y", 0.9778, 0.5497, 0.733], ["O", 0.2941, 0.8488, 0.9096], ["O", 0.5125, 0.9984, 0.6564], ["Ta", 0.3138, 0.0102, 0.9346], ["O", 0.492, 0.8111, 0.7074], ["Y", 0.3871, 0.3363, 0.9251], ["O", 0.9757, 0.986, 0.9581], ["O", 0.2008, 0.6613, 0.7216], ["O", 0.4869, 0.4829, 0.6519], ["O", 0.8475, 0.6687, 0.65], ["O", 0.4503, 0.7328, 0.8778], ["O", 0.5767, 0.9096, 0.9206], ["O", 0.8956, 0.2573, 0.9245], ["Ta", 0.0198, 0.3564, 0.6704], ["O", 0.9741, 0.5961, 0.7788], ["O", 0.1507, 0.3209, 0.6479], ["O", 0.312, 0.1638, 0.6515], ["O", 0.8659, 0.4989, 0.89], ["O", 0.4105, 0.375, 0.8754], ["Y", 0.7886, 0.7566, 0.7524], ["O", 0.1806, 0.0453, 0.9105], ["Y", 0.6753, 0.1797, 0.6818], ["Y", 0.6831, 0.5313, 0.6751], ["O", 0.9863, 0.4161, 0.8111], ["O", 0.6746, 0.3142, 0.8452], ["O", 0.7621, 0.0719, 0.7515], ["O", 0.1643, 0.3433, 0.9605], ["O", 0.7019, 0.1055, 0.8074], ["Y", 0.155, 0.1477, 0.8666], ["O", 0.0828, 0.2728, 0.7724], ["O", 0.0308, 0.5108, 0.6523], ["O", 0.4691, 0.1615, 0.9121], ["O", 0.0182, 0.4965, 0.9573], ["O", 0.6945, 0.5296, 0.7657], ["Y", 0.9707, 0.1726, 0.7303], ["O", 0.1812, 0.879, 0.9612], ["O", 0.2221, 0.5879, 0.7854], ["O", 0.3397, 0.6986, 0.9578], ["O", 0.1407, 0.3526, 0.702], ["Ta", 0.6599, 0.8514, 0.6882], ["Y", 0.6407, 0.4715, 0.8696], ["Ta", 0.0799, 0.3866, 0.93], ["O", 0.2062, 0.8374, 0.8063], ["Ta", 0.1377, 0.3852, 0.8042], ["O", 0.4951, 0.3752, 0.7078], ["Y", 0.0734, 0.6644, 0.8817], ["Ta", 0.6237, 0.6438, 0.9412], ["O", 0.3501, 0.4731, 0.8098], ["Y", 0.7829, 0.4366, 0.8028], ["Ta", 0.9712, 0.9195, 0.9203]]}, "definitions": "The barrier for holes is the channel's valence edge less the insulator's, and that for electrons is the insulator's conduction edge less the channel's. By our own rule, the glass's valence edge passes over one filled level for every 20 anions, which in oxides usually puts it 0.2 to 0.7 eV under the highest, and with nitrogen can put it further. Its conduction edge passes over up to as many empty levels that are spread over fewer than ten atoms.", "run_times": ["r²SCAN and HSE06 on the channel's crystal (4 atoms): 11 s on 16 vCPUs (Intel Xeon).", "melt, quench and vibrations of the glass with PET-MAD, 6 runs (96 atoms): 1,339 to 1,531 s each on 4 vCPUs (AMD EPYC).", "r²SCAN relaxation of the glass in the DFT code, 6 runs (96 atoms): 94 to 526 s each on 16 vCPUs (AMD EPYC, Intel Xeon).", "levels of the glass in the DFT code, once with HSE06 and twice with dielectric-dependent PBE0, 6 runs (96 atoms): 187 to 313 s each on 16 vCPUs (AMD EPYC, Intel Xeon).", "melt and quench of the insulator on the channel with PET-MAD, 10 runs (279 atoms): 1,312 to 1,697 s each on 16 vCPUs (AMD EPYC).", "r²SCAN relaxation of the stack in the DFT code, 10 runs (369 atoms): 405 to 625 s each on 16 vCPUs (AMD EPYC)."]}